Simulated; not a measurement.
{"formula": "CsSrAsSe4", "space_group": "P2_1/m", "property": "spin–orbit splittings at the band edges", "method": {"name": "r²SCAN with spin–orbit coupling", "program": "dft", "known_error": "In our tests on 11 semiconductors with no atom heavier than tellurium, r²SCAN's split-off energies were typically 5% under the measured ones (in Carrier and Wei, arXiv:cond-mat/0403409), while its gaps are usually too narrow, and its spin splittings have had only one test against measurement (Sakano et al., arXiv:1205.3005)."}, "notes": ["The bands, and so the gap, were made self-consistent with spin–orbit coupling, with no atom moved.", "The crystal has an inversion, which with time reversal keeps every level twofold, so no band's spins are split.", "Coordinates of k are in the reciprocal axes of the conventional cell.", "The remaining notes are on the crystal's structure and ground state.", "The gap in r²SCAN+rVV10 is typically 20 to 30% too narrow, by our tests."], "values": {"r²SCAN_gap_without_the_coupling_eV": 1.44, "r²SCAN_gap_with_the_coupling_eV": 1.44, "valence_top_at": "zone-boundary point k = (0.5, 0, 0)", "conduction_bottom_at": "zone-boundary point k = (0.5, 0, 0)", "valence_spin_splitting_meV": 0, "valence_spin_splitting_coefficient_α_eV_Å": 0, "conduction_spin_splitting_meV": 0, "conduction_spin_splitting_coefficient_α_eV_Å": 0}, "structure": {"cell": {"a": 6.972, "b": 7.163, "c": 9.689, "beta": 108.89}, "sites": [["Cs", "2e", 0.2712, 0.25, 0.069], ["Sr", "2e", 0.2368, 0.25, 0.5494], ["As", "2e", 0.8057, 0.25, 0.6841], ["Se", "2e", 0.6124, 0.25, 0.4386], ["Se", "2e", 0.6101, 0.25, 0.8363], ["Se", "4f", 0.0183, 0.5079, 0.724]], "relaxed_in": "r²SCAN+rVV10", "starting_structure": "a guess, made by putting other elements into another crystal's structure, and relaxing or resizing it with learned potentials"}, "ground_state": {"method": "r²SCAN+rVV10", "program": "dft", "energy_above_hull_meV_per_atom": 0, "magnetic_order": "none"}, "notes_on_the_results": {"notes": ["Without the coupling, neither edge is a threefold level that lies clear of the other bands, so no split-off energy is given."]}, "run_times": {"this_property": ["r²SCAN single point (14 atoms, 24 k-points): 12 s on 4 vCPUs (Intel Xeon).", "r²SCAN single point (14 atoms, 90 k-points): 15 s on 16 vCPUs (Intel Xeon).", "r²SCAN single point with band energies (14 atoms, 24 k-points, bands at 76 k-points): 29 s on 16 vCPUs (Intel Xeon).", "r²SCAN single point with band energies (14 atoms, 24 k-points, bands at 17 k-points): 23 s on 4 vCPUs (Intel Xeon).", "r²SCAN+SOC single point with band energies (14 atoms, 24 k-points, with a search for the band edges over many further k-points): 63 s on 16 vCPUs (Intel Xeon).", "Together these used 31 vCPU-minutes."]}}